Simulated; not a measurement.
{"formula": "Sr2AgIn4Al3", "space_group": "P-4m2", "property": "Bader charges", "method": {"name": "r²SCAN, with Bader's analysis of the density", "program": "our DFT code", "known_error": "In our tests on over 100 crystals, our DFT code's and VASP's mean charges of an element differed by 0.01 e in the median, and by about 0.3 e at most, in perchlorates, where our DFT code's match a calculation with all the electrons."}, "notes": ["Sites are numbered by element in the order of the structure's list, and are given only where an element's atoms differ by 0.05 e or more.", "A Bader charge is not an oxidation state: in a salt it's usually smaller, and in an alloy it also counts how the atoms share the space.", "Our own script averages the atoms' charges, and gives any maximum of the density on a bond between two like atoms of a non-metal or metalloid to those atoms.", "Electrons between the atoms, as in an electride, count as an atom's unless the density has a maximum there."], "values": {"mean_charges_e": {"Sr": 1.38, "Ag": -0.56, "In": -0.81, "Al": 0.35}, "charges_of_unlike_sites_e": {"In1": -0.68, "In2": -0.68, "In3": -0.95, "Al1": 0.54, "Al2": 0.26}, "mean_basin_volumes_Å3": {"Sr": 21.0, "Ag": 25.2, "In": 31.1, "Al": 20.1}}, "structure": {"cell": {"a": 4.619, "c": 11.811}, "sites": [["Sr", "2g", 0, 0.5, 0.2457], ["Ag", "1a", 0, 0, 0], ["In", "1c", 0.5, 0.5, 0.5], ["In", "1d", 0, 0, 0.5], ["In", "2g", 0, 0.5, 0.8669], ["Al", "1b", 0.5, 0.5, 0], ["Al", "2g", 0, 0.5, 0.6394]], "relaxed_in": "r²SCAN", "starting_structure": "a calculated one from the Alexandria database"}, "ground_state": {"method": "r²SCAN", "program": "our DFT code", "energy_above_hull_meV_per_atom": 53, "magnetic_order": "none"}, "run_times": {"this_property": ["Our DFT code, r²SCAN single point with Bader charges (10 atoms, 384 k-points): 33 s on 4 vCPUs (AMD EPYC)."]}}